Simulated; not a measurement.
{"series": "A molecule breaks one of a surface atom's bonds (the etchant: F₂; the proton's relay: none; the surface: Si₀.₅Ge₀.₅(100)-(2×1), with one H on each dimer atom; the site: 3; the atom's end groups: H; the atom's bonds to the solid: 3; the kind of bond: one to the solid)", "what_changes": "the bond", "about": "These values are gathered from the members' own records, and the series may have further members that aren't given here. A pair of members is compared in the methods that have both. The methods disagree on it if two put it in opposite orders, each by more than any stated margin, and it's otherwise too close to tell if one is within that margin. Signs are counted likewise. A percentage is null where the mean size is within the margin. Agreement between methods doesn't show that they're right.", "quantities": [{"quantity": "the reaction energy, in eV", "methods_and_checks": ["Plane-wave PAW DFT on slabs in the DFT code, with no zero-point terms. A learned potential proposed the structures, r²SCAN+rVV10 converged them, and any other method is a single point on those. Where 17 saddles from the same search were set against experiments, mostly for small molecules on silicon and metals, r²SCAN+rVV10's energy from the gas was off by 0.38 eV on average (70% of their mean size), and too low in 16. Against seven measured activation energies of eliminations from silanes, halodisilanes and germanes in the gas, r²SCAN+rVV10 with zero-point terms was off by 0.18 eV on average (8%), and missed our mark on the changes between like reactions (0.28 eV off, or about 100% of their mean size). On those molecules ωB97M-V (7%) and CCSD(T) (5%) met our marks. The highest step of one atom's removal didn't predict the measured activation energies of eight whole etches of Si and SiO₂, and missed our mark. Three of those, all by halogens or their atoms, had a stage for which no path to a stable product was found, and the other five were off by 0.8 eV on average (about 80%). RPBE has no dispersion term, so can put a state that dispersion binds, as it does a large adsorbed molecule, far too high. The methods' agreement is therefore also counted without it."], "members": [{"member": "to *Si (a back bond)", "note": "Its own record lists a doubt. A search for the etchant's first reaction there has a record of its own. It's to the lowest product found. The first search's product gives -6.15 eV in r²SCAN+rVV10. ", "r²SCAN+rVV10": -6.39, "HSE06-D3(BJ)": -6.13, "rev-vdW-DF2": -6.08, "RPBE": -5.51, "ωB97M-V": -6.46}, {"member": "to *SiH (a dimer bond)", "note": "Its own record lists a doubt. A search for the etchant's first reaction there has a record of its own. It's to the lowest product found. The first search's product gives -7.08 eV in r²SCAN+rVV10.", "r²SCAN+rVV10": -7.23, "HSE06-D3(BJ)": -7.05, "rev-vdW-DF2": -6.88, "RPBE": -6.31, "ωB97M-V": -7.34}], "agreement": {"margin": 0.03, "all methods but RPBE": {"on_each_member's_sign": {"agree": 2, "disagree": 0}, "on_each_pair's_order": {"agree": 1, "disagree": 0}}, "all methods": {"on_each_member's_sign": {"agree": 2, "disagree": 0}, "on_each_pair's_order": {"agree": 1, "disagree": 0}}, "HSE06-D3(BJ) against r²SCAN+rVV10": {"on_each_member's_sign": {"agree": 2, "disagree": 0}, "on_each_pair's_order": {"agree": 1, "disagree": 0}, "mean_difference": 0.22, "mean_absolute_difference_as_percent_of_the_mean_size": 3.2, "mean_absolute_difference_in_changes_between_members_as_percent_of_their_mean_size": 9.5}, "rev-vdW-DF2 against r²SCAN+rVV10": {"on_each_member's_sign": {"agree": 2, "disagree": 0}, "on_each_pair's_order": {"agree": 1, "disagree": 0}, "mean_difference": 0.33, "mean_absolute_difference_as_percent_of_the_mean_size": 4.8, "mean_absolute_difference_in_changes_between_members_as_percent_of_their_mean_size": 4.8}, "ωB97M-V against r²SCAN+rVV10": {"on_each_member's_sign": {"agree": 2, "disagree": 0}, "on_each_pair's_order": {"agree": 1, "disagree": 0}, "mean_difference": -0.09, "mean_absolute_difference_as_percent_of_the_mean_size": 1.3, "mean_absolute_difference_in_changes_between_members_as_percent_of_their_mean_size": 4.8}, "RPBE against r²SCAN+rVV10": {"on_each_member's_sign": {"agree": 2, "disagree": 0}, "on_each_pair's_order": {"agree": 1, "disagree": 0}, "mean_difference": 0.9, "mean_absolute_difference_as_percent_of_the_mean_size": 13.2, "mean_absolute_difference_in_changes_between_members_as_percent_of_their_mean_size": 4.8}}}]}